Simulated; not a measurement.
{"formula": "Ba2AgAu6Bi", "space_group": "C2/m", "property": "orbital make-up of the electronic states", "method": {"name": "r²SCAN, with Löwdin's projections of the states", "program": "our DFT code", "known_error": "In our tests on 61 crystals, our DFT code and VASP agreed within 0.05 eV on a centre and 1 point on a share nine times in ten, but another choice of orbitals often changes a share by 10 to 60% of itself, and typically moves a centre by 0.1 eV, or by 0.3 for an early metal's d and 0.7 for a metal's p."}, "notes": ["Our DFT code projects the states on free atoms' orbitals, made orthogonal by Löwdin's method, and our own script averages over energy, so counts and shares are approximate.", "A shell's centre is the mean energy of the middle 80% of its filled states, over all its element's atoms, and its marks are the means around their 10% and 90% points. Its count includes its share of the bonds, so a formally empty shell has one too.", "Energies are from the Fermi level, and states are counted down to −12 eV, or −17 for Ba 5p, Bi 6s and Bi 6p. A shell may have gaps between its marks, so its centre is a mean and needn't be a level. Weight in a distant band can pull a mark far out, and the centre too.", "Densities of states are of both spins, and are converged to about 5%, except beside narrow peaks and in dips. Those at the Fermi level are averaged over about 0.1 eV, so beside a steep edge they take in its tail.", "The empty d shell of Ba is projected on for the shares, and not for the counts.", "The d shell of Ba is wide enough to take in part of the neighbours' states, so its weight at the Fermi level can be too high.", "These states are calculated without spin–orbit coupling, which would split Au 5d, Ba 5p and Bi 6p."], "caution": "Some of these results are doubtful; see the notes after them.", "values": {"filled_shells": {"Ba 5p": {"electrons_per_atom": 6.0, "centre_eV": -14.01, "lower_mark_eV": -14.1, "upper_mark_eV": -13.9}, "Ag 4d": {"electrons_per_atom": 9.9, "centre_eV": -4.74, "lower_mark_eV": -6.0, "upper_mark_eV": -3.3}, "Au 5d": {"electrons_per_atom": 9.8, "centre_eV": -4.34, "lower_mark_eV": -5.8, "upper_mark_eV": -2.9}, "Bi 6s": {"electrons_per_atom": 1.9, "centre_eV": -11.01, "lower_mark_eV": -11.7, "upper_mark_eV": -4.2}, "Bi 6p": {"electrons_per_atom": 3.9, "centre_eV": -2.86, "lower_mark_eV": -6.3, "upper_mark_eV": -0.6}}, "states_at_the_fermi_level_per_eV_per_atom": 0.33, "mean_states_per_eV_per_atom_in_ranges_from_the_fermi_level": {"−1.5 to 0 eV": 0.33, "−0.3 to 0 eV": 0.29, "0 to 0.3 eV": 0.33, "0 to 1.5 eV": 0.44}, "shares_at_the_fermi_level_percent": {"Ba 5d": 25, "Bi 6p": 18, "Au 5d": 10, "Ag 4d": 1, "Bi 6s": 1, "the rest": 45}, "states_at_the_fermi_level_per_eV_per_atom_of_its_element": {"Ba 5d": 0.41, "Ag 4d": 0.045, "Au 5d": 0.055, "Bi 6s": 0.026, "Bi 6p": 0.59}}, "structure": {"cell": {"a": 13.587, "b": 5.532, "c": 9.785, "beta": 133.45}, "sites": [["Ba", "4i", 0.4634, 0, 0.2081], ["Ag", "2a", 0, 0, 0], ["Au", "4i", 0.1701, 0, 0.4133], ["Au", "8j", 0.2374, 0.2514, 0.2365], ["Bi", "2c", 0, 0, 0.5]], "relaxed_in": "r²SCAN", "starting_structure": "a calculated one from the Alexandria database"}, "ground_state": {"method": "r²SCAN", "program": "our DFT code", "energy_above_hull_meV_per_atom": 118, "magnetic_order": "none"}, "notes_on_the_results": {"notes": ["Within 1.5 eV of the Fermi level the density of states, per eV and atom and averaged over about 0.1 eV, is highest (0.54) at the upper end of that range. Within 1.5 eV of the Fermi level it is lowest (0.27) at −0.30 eV.", "The rest of the states lies in shells that aren't named, such as most elements' outer s, or in no orbital, as between the atoms. At the Fermi level it is so large that the named shells are a poor description. Most metals' empty p shells aren't projected on, so their neighbours' counts and shares take in part of that weight."]}, "run_times": {"this_property": ["Our DFT code, r²SCAN single point with density of states, 2 runs (10 atoms, 8×8×8 k-mesh, 14×14×14 k-mesh for the density of states): 2.4 to 2.6 min each on 16 vCPUs (Intel Xeon).", "Of these, the runs added for the analysis of the shells (methods run: r²SCAN) used 38 vCPU-minutes.", "Of these, the runs added for the analysis of the Fermi level (methods run: r²SCAN) used 42 vCPU-minutes.", "A calculation may also rest on runs that weren't added for it."]}}